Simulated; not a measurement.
{"formula": "Sr2Ir3CuGa4", "space_group": "P-4m2", "property": "surface energy and work function", "of": {"face": "(1 1 2)", "termination": "IrGa, with Sr2IrCuGa2 at 0.64 Å beneath it as cut"}, "method": {"name": "r²SCAN on a slab", "program": "dft", "known_error": "In our r²SCAN tests, work functions were 0.2 eV too low on average and up to 0.7 (37 faces of 16 crystals), and five elements' mean surface energies within 21% of measurement; compounds' are untested."}, "notes": ["The surface stress is rough: in our test on one face of a metal, it went from 0.8 to 1.9 N/m with the mesh and the thickness.", "The cut breaks 11.0 Sr–Ga (3.30 to 3.36 Å), 8.3 Ir–Ga (2.50 to 2.53 Å), 8.3 Sr–Ir (3.29 to 3.33 Å), 2.8 Cu–Ga (2.50 Å), 2.8 Ga–Ga (3.04 Å), 2.8 Ir–Cu (3.04 Å) and 2.8 Sr–Cu (3.33 Å) bonds per nm², for the two new faces together.", "The slab is bare and stoichiometric. A learned potential (PET-OMat) chose its cut and starting positions, from which r²SCAN relaxed it. A reconstruction may have been missed, and no other thickness was tried.", "The values leave out spin–orbit coupling."], "values": {"surface_energy_J_per_m2": 1.09, "work_function_eV": 3.67, "tensile_surface_stress_averaged_over_directions_N_per_m": 1.3, "outer_atoms_move_out_from_slab_middle_A": {"Ir": -0.15, "Ga": -0.27}}, "structure": {"cell": {"a": 4.302, "c": 10.248}, "sites": [["Sr", "2g", 0, 0.5, 0.2476], ["Ir", "1a", 0, 0, 0], ["Ir", "2g", 0, 0.5, 0.6299], ["Cu", "1b", 0.5, 0.5, 0], ["Ga", "1c", 0.5, 0.5, 0.5], ["Ga", "1d", 0, 0, 0.5], ["Ga", "2g", 0, 0.5, 0.8765]], "relaxed_in": "r²SCAN", "starting_structure": "a calculated one from the Alexandria database", "slab": {"atoms": 40, "thickness_A": 10.5, "surface_cell": {"a": 6.08, "b": 11.92, "gamma": 90.0}}}, "ground_state": {"method": "r²SCAN", "program": "dft", "energy_above_hull_meV_per_atom": 50, "magnetic_order": "none"}, "run_times": {"this_property": ["The learned potential PET-OMat, first guess at the structure, which DFT may not use (10 atoms): 9 s on 4 vCPUs (AMD EPYC).", "The learned potential PET-OMat, screening and relaxations of candidate slabs, 3 runs (at most 112 atoms): from 33 s (1 face) to 5.0 min (13 faces) on 16 vCPUs (AMD EPYC), summing to 6.4 min.", "r²SCAN relaxation in a fixed cell, 3 runs (cell with vacuum): from 36 s (30 atoms, 36 k-points, 5 steps) to 2.3 min (40 atoms, 24 k-points, 6 steps) on 16 vCPUs, summing to 3.6 min.", "r²SCAN single point, 6 runs: from 21 s (10 atoms, 1,183 k-points) to 91 s (30 atoms, 78 k-points, cell with vacuum) on 16 vCPUs, summing to 5.7 min.", "Together these used 4.2 vCPU-hours.", "These runs were for 3 cuts of its faces together."]}}